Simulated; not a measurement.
{"formula": "YPd6Cu5", "space_group": "Cmmm", "property": "Bader charges", "method": {"name": "r²SCAN, with Bader's analysis of the density", "program": "our DFT code", "known_error": "In our tests on over 100 crystals, our DFT code's and VASP's mean charges of an element differed by 0.01 e in the median, and by about 0.3 e at most, in perchlorates, where our DFT code's match a calculation with all the electrons."}, "notes": ["Sites are numbered by element in the order of the structure's list, and are given only where an element's atoms differ by 0.05 e or more.", "A Bader charge is not an oxidation state: in a salt it's usually smaller, and in an alloy it also counts how the atoms share the space.", "Our own script averages the atoms' charges, and gives any maximum of the density on a bond between two like atoms of a non-metal or metalloid to those atoms.", "Electrons between the atoms, as in an electride, count as an atom's unless the density has a maximum there."], "values": {"mean_charges_e": {"Y": 1.7, "Pd": -0.42, "Cu": 0.16}, "charges_of_unlike_sites_e": {"Pd1": -0.5, "Pd2": -0.38, "Cu1": 0.22, "Cu2": 0.06, "Cu3": 0.24}, "mean_basin_volumes_Å3": {"Y": 12.8, "Pd": 16.8, "Cu": 11.8}}, "structure": {"cell": {"a": 4.064, "b": 12.148, "c": 6.997}, "sites": [["Y", "2a", 0, 0, 0], ["Pd", "4l", 0, 0.5, 0.2691], ["Pd", "8n", 0, 0.171, 0.2649], ["Cu", "2d", 0, 0, 0.5], ["Cu", "4i", 0, 0.3215, 0], ["Cu", "4j", 0, 0.3363, 0.5]], "relaxed_in": "r²SCAN", "starting_structure": "a calculated one from the Alexandria database"}, "ground_state": {"method": "r²SCAN", "program": "our DFT code", "energy_above_hull_meV_per_atom": 56, "magnetic_order": "none"}, "run_times": {"this_property": ["Our DFT code, r²SCAN single point with Bader charges (12 atoms, 480 k-points): 67 s on 4 vCPUs (AMD EPYC)."]}}